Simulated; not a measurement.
{"formula": "Ti3SiC2", "space_group": "P6_3/mmc", "property": "barrier to an atom's migration", "of": {"atom": "Ti", "mechanism": "interstitial", "path": "the easiest"}, "method": {"name": "r²SCAN in a supercell, on paths from nudged elastic bands in the learned potential PET-MAD", "program": "The DFT code, with UPET 0.3.1 and ASE 3.30 for the paths"}, "notes": ["The barrier is the least energy, above the lowest form of one isolated interstitial, at which the hops that were found join into an endless path. The energy to make the interstitial, its binding to other defects, and zero-point motion are left out.", "The supercell has 108 atoms and repeats every 9.2 Å, with the crystal's lattice held. The interstitial is neutral, since the crystal is a metal.", "The potential's own values, the hops' lengths and the size corrections come from structures that the learned potential PET-MAD relaxed and DFT didn't. The potential was trained on r²SCAN.", "Each energy has its own size correction, for the strain between the defect and its periodic copies, which the potential finds in a cell of 324 atoms.", "Fixed settings of the search for hops, unless a run says otherwise: BFGS relaxes the defect's forms to 0.015 eV/Å or for 150 steps, whichever comes first. A band starts with 5 to 9 images between its ends, and has springs of 1 eV/Å² and the improved tangent. FIRE moves it to 0.3 eV/Å or for 25 steps, and then, with its top image climbing and looser limits for the others, to 0.04 eV/Å or for 80 steps. A band that passes a resting place is split there. A top image that hasn't settled is then moved on its own, by BFGS. A hop is given up if its ends relax to other places, if over 0.12 eV/Å is left on its top image, or if an atom jumps over 2.2 Å between images. In a larger cell BFGS relaxes each form and saddle to 0.01 eV/Å or for 110 steps, with a saddle kept from moving along its band. Any band still running 120 minutes into the search is stopped, and so is any relaxation at 180 minutes.", "Fixed settings of DFT's correction of a hop: it takes up to 10 quasi-Newton steps, which start from the potential's force constants and move no atom over 0.2 Å. They end once the next is predicted to change the energy by under 0.02 eV, or 0.06 after the last that is allowed, and that change is added. A saddle whose first forces reach 0.15 eV/Å (rms) is also tested by a step off it."], "caution": "Some of these results are doubtful; see the notes after them.", "values": {"barrier_eV": 1.56, "path_crosses_the_crystal": "in the ab plane", "hops_calculated_in_DFT": [{"between": "two like interstitial sites", "length_Å": 1.27, "direction": "in the ab plane", "saddle_above_the_lowest_form_eV": 1.56}], "neighbours_of_the_moving_atom": {"at_the_limiting_saddle": "3 Si at 2.34 Å and 1 C at 2.57 Å", "nearest_other_atom_there": "Ti at 2.49 Å", "nearest_Si_there_had_they_not_moved": "1.81 to 1.84 Å"}, "size_correction_in_the_barrier_eV": 0.1, "by_the_learned_potential_alone": {"barrier_eV": 1.71, "energies_along_the_limiting_hop_without_size_correction_eV": [0.0, 0.02, 0.03, 0.37, 1.33, 1.61, 1.45, 0.38, 0.0], "limiting_hop_bows_by_Å": 1.3}}, "structure": {"cell": {"a": 3.067, "c": 17.68}, "sites": [["Ti", "2a", 0, 0, 0], ["Ti", "4f", "1/3", "2/3", 0.1349], ["Si", "2b", 0, 0, 0.25], ["C", "4f", "1/3", "2/3", 0.5725]], "relaxed_in": "r²SCAN", "starting_structure": "a measured one from the Crystallography Open Database"}, "ground_state": {"method": "r²SCAN", "program": "dft", "energy_above_hull_meV_per_atom": 0, "magnetic_order": "none"}, "notes_on_the_results": {"notes": ["In PET-MAD the perfect supercell is slightly unstable: relaxed from small random shifts, its atoms end up to 0.15 Å from their sites, and its energy falls by 0.5 meV per atom, or 0.05 eV in all. The hops are those of the distorted supercell, with one of each kind standing for the rest.", "As the potential relaxes it, without DFT, the interstitial is at (0.03, 0.25, 0.25), with 3 Si at 2.35 to 2.63 Å, 2 more Si at 2.82 to 3.35 Å and 4 C at 3.41 to 3.68 Å (1 atom of Si has moved 1.5 Å).", "The path also needs 1 other kind of hop, with a lower saddle, which this calculation left to the potential. As the potential relaxes it, the interstitial has equivalent places 0.6 Å apart, which the search counts as one. No saddle was sought for the step between them, so if the path needs that step, the barrier may be higher.", "On the potential's interstitial and saddle, r²SCAN found forces of 0.17 eV/Å (rms). Relaxing them in r²SCAN moved atoms by up to 0.68 Å. That took 5 steps for the interstitial and 2 steps for the saddle.", "No barrier is given for all three directions, since the search in the learned potential found no path in all three directions among the hops of up to 6.3 Å that it screened. Longer hops, and paths by way of any but the lowest few resting places, weren't tried.", "In the supercell the potential has 1.61 eV for the saddle that limits its own easiest path, and on the same structures, with no atom moved, a second potential, PET-OMat, has 1.12 eV.", "The search follows a limited number of forms and hops, and can miss a lower path. Of 3 candidate hops, all were followed to a saddle, and 1 of those proved to be several hops in a row."]}, "run_times": {"this_property": ["The learned potential PET-MAD, relaxations and nudged elastic bands for an interstitial's hops (109 atoms, at least 3 paths, minima and saddles relaxed again with 325 atoms): 12 min on 16 vCPUs (Intel Xeon).", "The learned potential PET-MAD, finite-difference Hessian to precondition DFT's steps, 2 runs (109 atoms): 3.2 to 3.4 min each on 4 vCPUs (AMD EPYC).", "r²SCAN single point, 10 runs (109 atoms, 75 k-points): 6.1 to 31 min each on 16 vCPUs, summing to 3.1 h.", "Together these used 53 vCPU-hours."]}}